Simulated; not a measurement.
{"formula": "Rb3KO2", "space_group": "C2/m", "property": "relaxed structure and formation energy", "method": {"name": "r²SCAN+rVV10", "program": "dft"}, "notes": ["The hull is built from a list of measured and predicted phases of these elements, in the same method. Most of those were relaxed by a learned potential and then loosely by DFT, which in a few left the potential's cell as it was.", "A label such as Rb1 counts that element's sites, in the structure's order.", "The formation energy is relative to bcc Rb, bcc K and O₂ molecules.", "Our list of phases has no other structure of this formula, so none was compared.", "The gap in r²SCAN+rVV10 is typically 20 to 30% too narrow, by our tests."], "caution": "Some of these results are doubtful; see the notes after them.", "values": {"formation_energy_eV_per_atom": -1.141, "energy_above_hull_meV_per_atom": 7, "cohesive_energy_eV_per_atom": 2.66, "band_gap_eV": 1.87, "gap_is_direct": false, "least_direct_gap_eV": 2.02, "density_g_per_cm3": 3.77, "volume_Å3_per_atom": 24.03, "magnetic_order": "none", "dimensions_of_bonding": 3, "is_polar": false, "nearest_neighbours_Å": {"K–O": 2.73, "Rb–O": 2.8}, "neighbours": {"Rb1": "4 O (1 at 2.80, 2 at 2.85 and 1 at 2.99 Å) [RbO₄ tetrahedron]", "Rb2": "4 O (1 at 2.80, 2 at 2.87 and 1 at 2.98 Å) [RbO₄ tetrahedron]", "Rb3": "4 O (2 at 2.85, 1 at 2.92 and 1 at 2.97 Å) [RbO₄ tetrahedron]", "K": "4 O (1 at 2.73, 1 at 2.75 and 2 at 2.85 Å) [KO₄ tetrahedron]", "O1": "6 Rb at 2.80 to 2.99 Å and 2 K at 2.85 Å [ORb₆K₂ cube]", "O2": "2 K at 2.73 and 2.75 Å and 6 Rb at 2.85 to 2.98 Å [OK₂Rb₆ cube]"}, "shortest_distances_of_other_pairs_Å": {"K–K": 3.22, "Rb–K": 3.27, "Rb–Rb": 3.31}, "lowest_mixture_of_other_formulas": [{"formula": "Rb2O", "space_group": "Fm-3m", "share_of_atoms": 0.5, "formation_energy_eV_per_atom": -1.123, "structure_is_from": "the Materials Project"}, {"formula": "RbKO", "space_group": "Pnma", "share_of_atoms": 0.5, "formation_energy_eV_per_atom": -1.174, "structure_is_by_analogy": true}], "energy_above_that_mixture_meV_per_atom": 7}, "structure": {"cell": {"a": 15.519, "b": 4.652, "c": 8.122, "beta": 100.35}, "sites": [["Rb", "4i", 0.0588, 0, 0.1916], ["Rb", "4i", 0.1871, 0, 0.5648], ["Rb", "4i", 0.3162, 0, 0.9414], ["K", "4i", 0.4378, 0, 0.3185], ["O", "4i", 0.1247, 0, 0.8677], ["O", "4i", 0.3821, 0, 0.6193]], "relaxed_in": "r²SCAN+rVV10", "before_relaxation": {"source": "a calculated one from the Alexandria database", "space_group": "C2/m", "cell": {"a": 16.201, "b": 4.437, "c": 10.453, "beta": 113.87}, "sites": [["Rb", "4i", 0.0494, 0, 0.2467], ["Rb", "4i", 0.209, 0, 0.5944], ["Rb", "4i", 0.3285, 0, 0.9874], ["K", "4i", 0.4257, 0, 0.3418], ["O", "4i", 0.1406, 0, 0.831], ["O", "4i", 0.3865, 0, 0.5792]]}}, "notes_on_the_results": {"notes": ["DFT reaches this structure both by itself and after a learned potential has taken the relaxation's first steps. No distortion of lower symmetry was looked for, except any that an order of spins or orbitals brings, so the crystal may be unstable against one.", "The crystal's relaxation moved far from the starting structure.", "No moments survive from a start with parallel spins.", "The band gap is indirect, from the zone-boundary point k = (0.5, 0.5, −0.5) to Γ. The least direct gap lies at Γ. Here k is in the reciprocal axes of the conventional cell."], "on_the_method": {"known_error": "On compounds with a large volume per atom in our tests, it missed measured formation enthalpies by 0.06 eV per atom and volumes by 1.7% on average. Its competing phases and elements may have used any of our builds. Put on one zero, their energies agreed within 0.13 meV per atom in nine of ten, but about one magnetic run in fifty ended in another state."}}, "run_times": {"relaxation_and_ground_state": ["The learned potential PET-MAD, first guess at the structure, which DFT may not use (12 atoms): 13 s on 4 vCPUs (Intel Xeon).", "r²SCAN+rVV10 single point, 2 runs (12 atoms, spin-polarised): 16 s (30 k-points) and 19 s (36 k-points) on 4 vCPUs (Intel Xeon).", "r²SCAN+rVV10 single point (12 atoms, 128 k-points): 5 s on 16 vCPUs (AMD EPYC).", "r²SCAN+rVV10 relaxation, 4 runs (12 atoms): from 4 s (36 k-points, 2 steps) to 12 s (30 k-points, 9 steps) on 16 vCPUs, summing to 33 s.", "r²SCAN+rVV10 single point with band energies, 2 runs (12 atoms, 36 k-points): 4 s (bands at 32 k-points) and 9 s (bands at 85 k-points) on 16 vCPUs.", "r²SCAN+rVV10 single point with band energies (12 atoms, 36 k-points, bands at 15 k-points): 15 s on 4 vCPUs (Intel Xeon).", "Together these used 18 vCPU-minutes."]}}